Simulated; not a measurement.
{"formula": "Th2PuSe3", "space_group": "P-3m1", "property": "magnetic ground state among collinear orders", "method": {"name": "r²SCAN+rVV10", "program": "dft", "known_error": "On compounds of Ce, Yb and the actinides in our tests, it told rightly whether a magnet has a net moment or is an antiferromagnet in 29 of 41, and gave moments to 30 of 43 that have no magnetic order."}, "notes": ["The moments are spins alone, and a site's is that within a sphere whose radius is about 0.4 of its atom's shortest bond.", "The values with spin–orbit coupling rest on a further run, with no atom moved and the spins started along c. All the others leave it out. A small change in an actinide's spin doesn't show that the coupling matters little.", "A partly filled 5f shell has several states in r²SCAN, and a calculation can end in one that is up to 0.1 eV per atom above the lowest, with another gap and another ranking of the magnetic orders. In our tests, r²SCAN's volumes for metals with moments on plutonium ran from 6% too small to 10% too large.", "The moments on plutonium are the spins alone, without the orbital moment, which opposes the spin and is usually as large or larger. The real moments on plutonium, and their order, may be quite different, and in many such metals they vanish. With five 5f electrons plutonium's real moment is about 1 μB at most, and with six it is zero, so a larger spin here doesn't mean a larger real moment.", "DFT can miss strong correlation in the 5f bands of plutonium, so the real states at the Fermi level may be quite different.", "r²SCAN+rVV10 can give a metal moments that are too large, or that the real one lacks, and can choose the wrong order."], "caution": "Some of these results are doubtful; see the notes after them.", "values": {"magnetic_order": "antiferromagnetic", "kind_of_order_is_decided_in_this_method": true, "net_moment_μB_per_formula_unit": 0.0, "site_moments_μB": {"Pu": [5.11, -5.11]}, "with_spin_orbit": {"sizes_of_spin_moments_μB": {"Pu": 4.87}}, "without_it_on_the_same_k_points": {"sizes_of_spin_moments_μB": {"Pu": 5.12}}, "list_of_orders": [{"order": "the ground state's order (spins opposed in none of the Pu–Pu pairs at 4.15 Å, all at 4.20 Å and all at 10.19 Å)", "energy_meV_per_magnetic_atom": -21}, {"order": "spins opposed in none of the Pu–Pu pairs at 4.15 Å, none at 4.20 Å and all at 10.19 Å", "energy_meV_per_magnetic_atom": -8.9}, {"order": "spins opposed in none of the Pu–Pu pairs at 4.15 Å, all at 4.20 Å and none at 10.19 Å", "energy_meV_per_magnetic_atom": -4.4}, {"order": "spins opposed in all of the Pu–Pu pairs at 4.15 Å, half at 4.20 Å and none at 10.19 Å", "energy_meV_per_magnetic_atom": -1.7}, {"order": "parallel spins", "energy_meV_per_magnetic_atom": 0}]}, "structure": {"cell": {"a": 4.186, "c": 10.188}, "sites": [["Th", "2d", "1/3", "2/3", 0.3336], ["Pu", "1a", 0, 0, 0], ["Se", "1b", 0, 0, 0.5], ["Se", "2d", "1/3", "2/3", 0.8376]], "relaxed_in": "r²SCAN+rVV10", "starting_structure": "a guess, made by putting other elements into another crystal's structure, and relaxing or resizing it with learned potentials"}, "ground_state": {"method": "r²SCAN+rVV10", "program": "dft", "energy_above_hull_meV_per_atom": 8}, "notes_on_the_results": {"notes": ["By their coarse meshes of k-points, the list's energies can be several meV off.", "Spins are opposed in 2/3 of the Pu–Pu pairs at 4.19 Å. The spins form alternating (011) layers, 3.4 Å apart.", "This is the lowest state found from 14 collinear starts. The list's distances and energies, per Pu, are from rougher runs with fewer k-points, on one structure close to the final one. With the two compared states relaxed and with the full k-points, this state lies 17.4 meV per Pu below parallel spins.", "The starting structure's symmetry leaves electrons in a partly filled degenerate level, so strains that split it were tried too, and led to this state. Parallel spins weren't found with the same distortion, so the small difference between the two may hold more than a coupling of the spins.", "Spin–orbit coupling, which the search of orders leaves out, splits an f shell's levels by itself, so the real crystal may gain nothing by distorting.", "A distortion to a lower symmetry strains the crystal by up to 1.0%, which is averaged out in the structure that is given."]}}